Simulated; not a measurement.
{"formula": "NbTeSe2", "space_group": "P2/m", "property": "relaxed structure and formation energy", "method": {"name": "r²SCAN+rVV10", "program": "dft", "known_error": "On layered crystals in our tests, it missed measured formation enthalpies by 0.08 eV per atom and volumes by 1.9% on average. Its competing phases and elements may have used any of our builds. Put on one zero, their energies agreed within 0.13 meV per atom in nine of ten, but about one magnetic run in fifty ended in another state."}, "notes": ["A learned potential took the relaxation's first steps, and DFT finished it. No distortion of lower symmetry was looked for, except any that an order of spins or orbitals brings, so the crystal may be unstable against one.", "The values with spin–orbit coupling rest on a further run, with no atom moved. All the others leave it out.", "The hull is built from a list of measured and predicted phases of these elements, in the same method. Most of those were relaxed by a learned potential and then loosely by DFT, which in a few left the potential's cell as it was.", "In our tests the cohesive energies of 22 transition metals missed by 0.4 eV per atom on average, and a compound carries its elements' errors in proportion.", "The states at the Fermi level are averaged over about 0.1 eV.", "A label such as Nb1 counts that element's sites, in the structure's order.", "The formation energy is relative to bcc Nb, trigonal Te and trigonal Se.", "Our list of phases has no other structure of this formula, so none was compared."], "structure": {"cell": {"a": 6.027, "b": 3.395, "c": 10.217, "beta": 100.44}, "sites": [["Nb", "1a", 0, 0, 0], ["Nb", "1e", 0.5, 0.5, 0], ["Te", "2m", 0.2278, 0, 0.5393], ["Se", "2m", 0.382, 0, 0.1667], ["Se", "2n", 0.1185, 0.5, 0.834]], "relaxed_in": "r²SCAN+rVV10", "before_relaxation": {"source": "a calculated one from the Alexandria database", "space_group": "P2/m", "cell": {"a": 5.98, "b": 3.376, "c": 10.679, "beta": 100.22}, "sites": [["Nb", "1a", 0, 0, 0], ["Nb", "1e", 0.5, 0.5, 0], ["Te", "2m", 0.2394, 0, 0.5456], ["Se", "2m", 0.383, 0, 0.1633], ["Se", "2n", 0.1172, 0.5, 0.8368]]}}, "values": {"formation_energy_eV_per_atom": -0.651, "energy_above_hull_meV_per_atom": 106, "cohesive_energy_eV_per_atom": 4.32, "band_gap_eV": 0.0, "states_at_fermi_level_per_eV_per_atom": 0.52, "unenhanced_sommerfeld_coefficient_mJ_per_K2_per_mol_of_atoms": 1.23, "density_g_per_cm3": 6.11, "volume_Å3_per_atom": 25.7, "magnetic_order": "none", "formation_energy_with_spin_orbit_eV_per_atom": -0.653, "band_gap_with_spin_orbit_eV": 0.0, "states_at_fermi_level_with_spin_orbit_per_eV_per_atom": 0.53, "dimensions_of_bonding": 2, "is_polar": false, "nearest_neighbours_Å": {"Nb–Se": 2.59, "Te–Te": 2.72}, "neighbours": {"Nb1": "6 Se (4 at 2.59 and 2 at 2.60 Å) and 6 Nb (2 at 3.39 and 4 at 3.46 Å) [NbSe₆ octahedron, angles 82 to 98°]", "Nb2": "6 Se (4 at 2.59 and 2 at 2.60 Å) and 6 Nb (2 at 3.39 and 4 at 3.46 Å) [NbSe₆ octahedron, angles 82 to 98°]", "Te": "1 Te at 2.72 Å", "Se1": "3 Nb (2 at 2.59 and 1 at 2.60 Å)", "Se2": "3 Nb (2 at 2.59 and 1 at 2.60 Å)"}, "lowest_mixture_of_other_formulas": [{"formula": "NbSe2", "space_group": "P6_3/mmc", "share_of_atoms": 0.75, "formation_energy_eV_per_atom": -1.009, "structure_is_from": "the Materials Project"}, {"formula": "Te", "share_of_atoms": 0.25}], "energy_above_that_mixture_meV_per_atom": 106}, "notes_on_the_results": {"notes": ["Through its 6 Se, each Nb shares edges with 6 Nb. That count leaves out Te.", "The strongest bonds, judged by their lengths, form layers and separate Te₂ groups, and the shortest contact between those is Te–Te at 3.39 Å. That joins two of one kind of part, and not parts of different kinds.", "No lower state came from starting with parallel or opposed spins. The first, coarse run had moments, which died in the relaxation."]}, "run_times": {"relaxation_and_ground_state": ["The learned potential PET-MAD, first guess at the structure, which DFT may not use (8 atoms): 11 s on 4 vCPUs (AMD EPYC).", "r²SCAN+rVV10 single point, 5 runs (8 atoms): from 10 s (168 k-points, light settings) to 17 s (48 k-points, spin-polarised) on 4 vCPUs (AMD EPYC), summing to 67 s.", "r²SCAN+rVV10 single point, 8 runs (spin-polarised, light settings): from 7 s (8 atoms, 168 k-points) to 19 s (16 atoms, 96 k-points) on 16 vCPUs (AMD EPYC), summing to 1.8 min.", "r²SCAN+rVV10 relaxation, 3 runs (8 atoms): from 27 s (180 k-points, spin-polarised, 8 steps) to 41 s (180 k-points, spin-polarised, 9 steps) on 16 vCPUs (AMD EPYC), summing to 96 s.", "r²SCAN+rVV10 single point with band energies (8 atoms, 210 k-points, bands at 317 k-points): 14 s on 16 vCPUs (AMD EPYC).", "r²SCAN+rVV10 single point with density of states (8 atoms, 120 k-points, 960-point k-mesh for the density of states): 11 s on 16 vCPUs (AMD EPYC).", "r²SCAN+rVV10+SOC single point with density of states (8 atoms, 120 k-points, 960-point k-mesh for the density of states): 43 s on 16 vCPUs (AMD EPYC).", "Together these used 77 vCPU-minutes."]}}